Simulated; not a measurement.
{"formula": "HgTeO3", "space_group": "P-1", "property": "elastic stiffness", "method": {"name": "r²SCAN, from the stresses under strains of about 1% with the atoms relaxed, at 0 K", "program": "dft", "known_error": "In our tests of r²SCAN on semiconductors and insulators without moments, the bulk modulus was typically 6% from the measured one (167 crystals), and the shear modulus 4%, mostly too high (57)."}, "notes": ["The constants are the independent ones, in Voigt's notation, with x along a and y in the plane of a and b.", "The first three moduli are a polycrystal's, as Hill's means of Reuss's and Voigt's bounds, and they give the sound speeds and the Debye temperature. The hydrostatic bulk modulus is a single crystal's, in the limit of zero pressure. The minimum conductivity is Cahill's estimate of what vibrations alone would carry in the same solid fully disordered, at high temperature, and isn't the crystal's.", "An elastically stable crystal can still have unstable vibrations.", "The values leave out spin–orbit coupling.", "The remaining notes are on the crystal's structure and ground state.", "The gap in r²SCAN is typically 20 to 30% too narrow, by our tests."], "caution": "The crystal's structure or ground state is in some doubt; see the notes after the results.", "structure": {"cell": {"a": 6.229, "b": 7.403, "c": 7.597, "alpha": 93.35, "beta": 114.26, "gamma": 92.45}, "sites": [["Hg", "2i", 0.0497, 0.2213, 0.3432], ["Hg", "2i", 0.4324, 0.5615, 0.7324], ["Te", "2i", 0.0046, 0.3474, 0.8238], ["Te", "2i", 0.471, 0.0226, 0.7413], ["O", "2i", 0.2009, 0.5097, 0.362], ["O", "2i", 0.2023, 0.5449, 0.9841], ["O", "2i", 0.2207, 0.3228, 0.6954], ["O", "2i", 0.2523, 0.9598, 0.4854], ["O", "2i", 0.2655, 0.9448, 0.8521], ["O", "2i", 0.3652, 0.1966, 0.2215]], "relaxed_in": "r²SCAN", "starting_structure": "a calculated one from the Materials Project"}, "values": {"bulk_modulus_GPa": 32.0, "shear_modulus_GPa": 16.6, "young_modulus_GPa": 42.4, "poisson_ratio": 0.28, "elastically_stable": true, "elastic_constants_GPa": {"C11": 62.1, "C12": 29.1, "C13": 15.7, "C22": 59.7, "C23": 13.2, "C33": 59.2, "C44": 11.8, "C55": 13.5, "C66": 27.0, "C14": 4.7, "C15": 9.9, "C16": -3.5, "C24": 4.7, "C25": 2.6, "C26": -0.6, "C34": 1.4, "C35": -1.3, "C36": 0.7, "C45": 3.5, "C46": 1.3, "C56": 4.0}, "density_g_per_cm3": 7.86, "hydrostatic_bulk_modulus_GPa": 31.0, "bulk_modulus_bounds_GPa": [31.0, 33.0], "shear_modulus_bounds_GPa": [14.5, 18.7], "universal_anisotropy_index": 1.5, "bulk_over_shear_modulus": 1.93, "young_moduli_along_x_y_z_GPa": [39.0, 44.4, 53.1], "linear_compressibilities_along_x_y_z_per_TPa": [10.2, 10.1, 11.9], "longitudinal_sound_speed_km_per_s": 2.62, "transverse_sound_speed_km_per_s": 1.45, "mean_sound_speed_km_per_s": 1.62, "debye_temperature_K": 192, "minimum_lattice_thermal_conductivity_W_per_m_K": 0.49}, "measured": ["Measured on HgTeO3 (phase not stated): density 7.66 g/cm³."], "ground_state": {"method": "r²SCAN", "program": "dft", "energy_above_hull_meV_per_atom": 12, "magnetic_order": "none"}, "notes_on_the_results": {"notes": ["The remaining notes are on the crystal's structure and ground state.", "Only estimates put some other structures of this formula higher, so one may still be lower. They rest partly on a stored DFT result in the DFT code's r²SCAN+rVV10, shifted by a fit to the scale of the DFT code's r²SCAN, and partly on a structure that a learned potential relaxed, and DFT didn't."]}, "run_times": {"this_property": ["r²SCAN relaxation in a fixed cell for the elastic constants, 10 runs (20 atoms, 60 k-points): from 8 s (1 step) to 34 s (7 steps) on 16 vCPUs, summing to 3.7 min.", "r²SCAN relaxation in a fixed cell for the elastic constants (20 atoms, 60 k-points, 8 steps): 64 s on 4 vCPUs (AMD EPYC 9R45).", "r²SCAN relaxation in a fixed cell for the elastic constants, 2 runs (20 atoms, 60 k-points): 4 s (7 steps) and 4 s (8 steps) on one H100 GPU.", "Together these used 64 vCPU-minutes and 8 s of an H100."]}}